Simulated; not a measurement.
{"formula": "AgTlPo", "space_group": "Pnma", "property": "relaxed structure and formation energy", "method": {"name": "r²SCAN+rVV10", "program": "our DFT code", "known_error": "On compounds with a large volume per atom in our tests, it missed measured formation enthalpies by 0.06 eV per atom and volumes by 1.7% on average."}, "notes": ["A learned potential took the relaxation's first steps, and DFT finished it. No distortion of lower symmetry was looked for, except any that an order of spins or orbitals brings, so the crystal may be unstable against one.", "The hull is built from a list of measured and predicted phases of these elements, in the same method. Most of those were relaxed by a learned potential and then loosely by DFT, which in a few left the potential's cell as it was.", "In our tests the cohesive energies of 22 transition metals missed by 0.4 eV per atom on average, and a compound carries its elements' errors in proportion.", "Without spin–orbit coupling, which lowers free atoms of Tl, Pb, Bi and Po, the cohesive energy is too high.", "The density takes Po's mass number as 209.", "Our list of phases has no other structure of this formula, so none was compared.", "Nearly all the compounds of Po from which the hull is built are copies of like elements' compounds, so a missing competing phase is likelier than usual.", "Polonium has no stable isotope, so this crystal is radioactive.", "Without spin–orbit coupling, the gap in r²SCAN+rVV10 of a compound of Pb, Bi or Po can be far wider than the real one, as it is in PbTe and Bi₂Te₃.", "With spin–orbit coupling a gap in r²SCAN+rVV10 is usually too narrow, so it needn't be nearer the real one than the gap without."], "caution": "Some of these results are doubtful; see the notes after them.", "structure": {"cell": {"a": 8.536, "b": 5.001, "c": 8.244}, "sites": [["Ag", "4c", 0.1666, 0.25, 0.0899], ["Tl", "4c", 0.4845, 0.25, 0.8164], ["Po", "4c", 0.3061, 0.25, 0.4078]], "relaxed_in": "r²SCAN+rVV10", "before_relaxation": {"source": "a guess, made by putting other elements into another crystal's structure, with its cell estimated from like compounds, by learned potentials and a fit to DFT's volumes", "space_group": "Pnma", "cell": {"a": 8.917, "b": 5.068, "c": 8.23}, "sites": [["Ag", "4c", 0.1471, 0.25, 0.0772], ["Tl", "4c", 0.4952, 0.25, 0.8203], ["Po", "4c", 0.3035, 0.25, 0.3949]]}}, "values": {"formation_energy_eV_per_atom": -0.13, "energy_above_hull_meV_per_atom": 14, "cohesive_energy_eV_per_atom": 2.79, "band_gap_eV": 0.36, "gap_is_direct": false, "least_direct_gap_eV": 0.49, "density_g_per_cm3": 9.84, "volume_Å3_per_atom": 29.33, "magnetic_order": "none", "formation_energy_with_spin_orbit_eV_per_atom": -0.044, "band_gap_with_spin_orbit_eV": 0.0, "states_at_fermi_level_with_spin_orbit_per_eV_per_atom": 0.017, "dimensions_of_bonding": 3, "is_polar": false, "nearest_neighbours_Å": {"Ag–Po": 2.88, "Ag–Tl": 3.38}, "neighbours": {"Ag": "4 Po (1 at 2.88, 2 at 2.93 and 1 at 3.08 Å) and 4 Tl (2 at 3.38, 1 at 3.53 and 1 at 3.69 Å)", "Tl": "4 Ag (2 at 3.38, 1 at 3.53 and 1 at 3.69 Å) and 6 Po at 3.56 to 3.70 Å", "Po": "4 Ag (1 at 2.88, 2 at 2.93 and 1 at 3.08 Å) and 6 Tl at 3.56 to 3.70 Å"}, "shortest_distances_of_other_pairs_Å": {"Tl–Tl": 3.94}, "lowest_mixture_of_other_formulas": [{"formula": "Ag18Tl4Po11", "space_group": "I4mm", "share_of_atoms": 0.512, "formation_energy_eV_per_atom": -0.066, "structure_is_by_analogy": true}, {"formula": "Tl5Po3", "space_group": "I4/mcm", "share_of_atoms": 0.434, "formation_energy_eV_per_atom": -0.255, "structure_is_by_analogy": true}, {"formula": "Ag", "share_of_atoms": 0.054}], "energy_above_that_mixture_meV_per_atom": 14}, "notes_on_the_results": {"notes": ["The values with spin–orbit coupling rest on a further run, with no atom moved. All the others leave it out. In our tests on six compounds, our DFT code and VASP differed by 0.01 eV per atom on average in the coupling's effect on the formation energy. The states at the Fermi level that it has with the coupling are averaged over about 0.1 eV, and the mesh of k-points doesn't resolve so few.", "With a gap as narrow as this crystal's, r²SCAN+rVV10 can put the wrong valley lowest, as it does in Ge.", "The formation energy is relative to fcc Ag, hcp Tl and simple cubic Po.", "The relaxed crystal is itself among the listed phases, one built by analogy with a form of TlAgTe.", "No moments survive from a start with parallel spins.", "The band gap is indirect, from a point near k = (0, 0.45, 0) to a point near k = (0.27, 0, 0). The least direct gap lies at a point near k = (0.26, 0, 0). Here k is in the reciprocal axes of the conventional cell.", "With spin–orbit coupling any gap is at most 0.04 eV."]}, "run_times": {"relaxation_and_ground_state": ["The learned potential PET-MAD, first guess at the structure, which DFT may not use (12 atoms): 14 s on 4 vCPUs (AMD EPYC).", "Our DFT code, r²SCAN+rVV10 single point, 3 runs (12 atoms): from 30 s (45 k-points) to 89 s (24 k-points, spin-polarised) on 4 vCPUs (Intel Xeon), summing to 2.9 min.", "Our DFT code, r²SCAN+rVV10 relaxation, 2 runs (12 atoms): 46 s (128 k-points, 2 steps) and 4.4 min (54 k-points, 18 steps) on 16 vCPUs (Intel Xeon).", "Our DFT code, r²SCAN+rVV10 single point with band energies, 3 runs (12 atoms, 60 k-points): from 17 s (bands at 24 k-points) to 24 s (bands at 27 k-points) on 16 vCPUs (Intel Xeon), summing to 62 s.", "Our DFT code, r²SCAN+rVV10+SOC single point with band energies (12 atoms, 45 k-points, bands at 14 k-points): 77 s on 16 vCPUs (Intel Xeon).", "Our DFT code, r²SCAN+rVV10+SOC single point with density of states (12 atoms, 54 k-points, 432-point k-mesh for the density of states): 5.0 min on 16 vCPUs (Intel Xeon).", "Together these used 3.5 vCPU-hours."]}}